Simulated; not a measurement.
{"formula": "Rh2FeSb", "space_group": "I4/mmm", "property": "a calculation that gave no result", "of": {"calculation": "a search for hops in a learned potential", "settings": {"ion": "Rh", "by": "vacancy"}}, "method": {"name": "a search for hops in a learned potential, for the crystal as relaxed in r²SCAN", "program": "UPET 0.3.1, and the DFT code"}, "notes": ["The remaining notes are on the crystal's structure and ground state.", "r²SCAN puts the magnetic metals Cr, Fe and Co too low in energy beside many of their compounds, so one that has been made can seem unstable, most of all where that element is among its competing phases.", "r²SCAN can give a metal moments that are too large, or that the real one lacks, and can choose the wrong order."], "structure": {"cell": {"a": 4.029, "c": 7.327}, "sites": [["Rh", "4d", 0, 0.5, 0.25], ["Fe", "2a", 0, 0, 0], ["Sb", "2b", 0, 0, 0.5]], "relaxed_in": "r²SCAN", "starting_structure": "a calculated one from the Materials Cloud three-dimensional crystals database, as copied in the data set Massive Atomic Diversity"}, "ground_state": {"method": "r²SCAN", "program": "dft", "energy_above_hull_meV_per_atom": 115, "magnetic_order": "ferromagnetic"}, "notes_on_the_results": {"notes": ["No barrier is given for Rh by vacancies in all three directions, since the lowest path that was found between Rh's own sites needs a hop of 3.66 Å, while Fe's lie 2.72 Å from them, so that a cycle of jumps through those, which isn't tried, may be lower. So DFT had no sound path to calculate. The search ran in the learned potential PET-OMat, in a supercell of 64 atoms that repeats every 10.9 Å, with the crystal's lattice held. The vacancy and its saddles were then relaxed again in a cell of 256 atoms (16.1 Å), whose energies are given. Energies are counted from the vacancy's lowest form. The lowest hops are one of 2.85 Å along ⟨110⟩, with its saddle at 1.68 eV; one of 3.66 Å along c, at 2.93 eV; one of 4.64 Å along ⟨111⟩, at 4.08 eV. Of 4 candidate hops, 3 were followed to a saddle. As the potential relaxes them, without DFT, the hops that it followed to a saddle cross the crystal in all three directions at 2.93 eV, which fails a check and may be far off. That figure doesn't count as a value. Every barrier, place, length and energy here, but the perfect crystal's, comes from structures that the learned potential relaxed and DFT didn't. In the supercell the potential has 1.54 eV for the saddle that limits its own easiest path, and on the same structures, with no atom moved, a second potential, MACE-MPA-0, has 1.36 eV."]}, "run_times": {"this_calculation": ["The learned potential PET-OMat, relaxations and nudged elastic bands for a vacancy's hops, then single points of the smaller cell in MACE-MPA-0 (63 atoms, at least 3 paths, minima and saddles relaxed again with 255 atoms): 4.6 min on 16 vCPUs (AMD EPYC)."]}}